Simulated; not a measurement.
{"material": "amorphous Si₇₃Al₂₂Ca₅ oxide", "nominal_atomic_percent": {"Al": 7.75, "Ca": 1.76, "O": 64.79, "Si": 25.7}, "how_its_cells_were_made": "The learned potential PET-MAD-S 1.6 cooled 6 melts of about 102 atoms (starting temperature 3800 to 4500 K) at 84 to 99 K/ps, with its pressure corrected to DFT's, to 45% of their starting temperature, and then to 300 K in a few ps. VASP, in r²SCAN+rVV10 without spin, then relaxed each glass's atoms and volume at 0 K. Springs kept the hot anions from pairing. So fast a quench leaves more disorder than a real glass has, and the composition may really crystallise or unmix.", "cell": "Number 1 of 6. One cell's values scatter about the glass's.", "atoms_in_the_cell": {"Al": 8, "Ca": 2, "O": 66, "Si": 26}, "structure": {"method": "A learned potential's quench, last relaxed in r²SCAN+rVV10 by our DFT code.", "cubic_cell_side_angstrom": 11.287, "positions_angstrom": {"Al": [[6.51, 3.62, 5.56], [10.89, 2.64, 5.49], [4.42, 1.81, 1.53], [8.49, 1.73, 4.7], [7.91, 7.77, 4.84], [5.89, 5.25, 7.85], [4.78, 9.45, 5.05], [9.11, 0.68, 10.48]], "Ca": [[5.01, 4.67, 11.1], [3.66, 9.69, 1.2]], "O": [[3.27, 1.21, 2.65], [3.35, 1.15, 9.59], [5.34, 3.66, 4.29], [1.25, 0.09, 3.94], [7.5, 7.61, 10.37], [1.76, 6.55, 5.77], [9.17, 5.49, 10.02], [6.87, 5.19, 2.67], [6.22, 1.02, 8.07], [6.86, 1.71, 5.67], [10.71, 10.75, 6.92], [9.46, 0.96, 8.79], [9.99, 10.48, 10.82], [10.38, 1.72, 4.02], [7.79, 2.95, 9.4], [2.47, 3.96, 5.27], [8.01, 0.3, 3.92], [2.48, 3.71, 9.73], [5.99, 7.94, 4.83], [8.68, 6.22, 4.62], [5.93, 9.56, 11.2], [6.72, 5.23, 9.41], [5.65, 10.55, 6.05], [4.29, 5.37, 8.74], [6.27, 3.54, 7.37], [0.46, 1.2, 1.76], [8.13, 3.55, 4.73], [3.76, 10.32, 3.95], [5.69, 2.99, 1.79], [0.97, 2.23, 6.41], [10.13, 7.85, 10.69], [7.64, 4.25, 0.4], [8.03, 8.24, 6.51], [1.7, 11.11, 8.29], [10.55, 4.28, 5.09], [9.82, 1.97, 0.11], [4.84, 7.7, 9.86], [2.13, 5.65, 3.25], [4.11, 5.95, 4.95], [0.88, 1.15, 10.44], [8.36, 8.96, 3.71], [4.44, 5.2, 2.14], [5.09, 2.91, 9.53], [9.07, 9.25, 8.72], [8.65, 6.51, 1.14], [7.68, 10.42, 1.65], [6.32, 5.49, 6.05], [6.53, 9.27, 8.56], [2.53, 5.35, 0.54], [0.71, 3.42, 0.45], [8.05, 10.9, 6.97], [3.35, 7.6, 1.77], [5.27, 0.33, 1.1], [1.31, 9.09, 6.54], [2.46, 10.29, 10.84], [5.28, 7.08, 7.38], [3.41, 2.76, 7.44], [9.47, 1.73, 6.28], [0.25, 9.15, 8.96], [10.16, 10.66, 2.81], [9.36, 4.51, 2.67], [3.75, 8.29, 5.84], [3.43, 2.92, 0.58], [2.73, 7.51, 8.09], [7.39, 0.49, 10.71], [3.18, 1.33, 5.28]], "Si": [[6.24, 8.54, 10.0], [11.2, 0.57, 3.12], [9.54, 0.48, 7.32], [2.87, 0.42, 3.96], [8.88, 6.89, 10.87], [8.18, 5.09, 1.73], [5.56, 4.21, 2.82], [4.13, 6.96, 8.6], [6.55, 0.43, 6.6], [2.55, 5.5, 4.8], [2.34, 7.86, 6.53], [2.5, 2.56, 6.1], [3.49, 2.63, 9.05], [6.62, 10.95, 0.54], [7.89, 9.28, 7.68], [3.05, 6.07, 1.96], [9.24, 4.77, 4.3], [6.4, 2.51, 8.65], [0.1, 1.9, 0.35], [2.07, 0.17, 9.87], [7.95, 4.43, 10.09], [10.22, 9.24, 9.88], [5.25, 6.77, 5.71], [2.21, 3.82, 0.06], [8.56, 10.38, 3.02], [0.68, 10.04, 7.69]]}}, "density": {"method": "The volume that VASP's r²SCAN+rVV10 gave after the learned potential's quench.", "known_error": "It was 4% from the measured density (root mean square) in 45 oxide glasses and dense films.", "g_per_cm3": 2.4}, "thermal_conductivity": {"method": "Calculated by the harmonic theory of Allen and Feldman, in r²SCAN+rVV10 without spin, by our plane-wave PAW DFT code. That relaxed the cell's atoms again at its volume, to 0.003 eV/Å, and found its force constants by perturbation theory, at 500 eV and Γ. They were interpolated to 4×4×4 wavevectors, with the long-ranged forces of the Born charges. A mode's diffusivity sums its couplings to the others by the heat flux, and we gave that sum's delta function a Gaussian's standard deviation of 1.5 meV, which is four spacings of the lower half of the modes. The modes have Bose–Einstein statistics, and the structure is frozen at every temperature. Anharmonicity, the long free paths of sound waves, any electrons' heat and a film's interfaces are left out.", "known_error": "It usually reads low, and it failed its check on films. For about 55 bulk oxide glasses at room temperature, it gave a median 0.8 of the measured value, and 0.65 to 1.1 for eight in ten. About a quarter of those were measured as diffusivities, which we multiplied by our own heat capacities. For 19 oxide and nitride films the median was 0.8 too, but that range was 0.5 to 1.6, and it predicted the changes between one laboratory's films no better than assuming none. In–Zn and In–Ga–Zn oxides read 0.45 to 0.75, and no oxide of Hf or Zr could be checked. Other temperatures are nearly unchecked, and the cold values can be much lower still, as Si₃N₄'s was at 100 K.", "at_300_k_w_per_m_k": 0.856, "along_x_y_and_z_at_300_k_w_per_m_k": [0.712, 0.898, 0.956], "by_temperature_w_per_m_k": {"100 K": 0.409, "150 K": 0.578, "200 K": 0.7, "250 K": 0.789, "300 K": 0.856, "400 K": 0.948, "500 K": 1.01, "600 K": 1.04}}, "dielectric_response": {"method": "Perturbation theory in r²SCAN+rVV10 by our DFT code, on a shifted 2×2×2 mesh, with the ions' part from the harmonic modes at Γ. One soft mode can dominate that part in a cell.", "known_error": "These weren't themselves checked against measurements. In 356 oxide cells both constants were a median 2% above those of a method in VASP, whose static constant erred by about 25% against measured oxides. That one was 1.6 to 1.8 times too high for five of nine films with much La or Zr, and only 0.4 to 0.6 of the four highest measured constants, those of Nb₂O₅, SrTa₂O₆, LaLuO₃ and a bismuth borate.", "electronic_dielectric_constant": 2.28, "static_dielectric_constant": 5.44, "mean_born_charges_e": {"Al": 2.7, "Ca": 2.33, "O": -1.64, "Si": 3.15}}, "run_times": ["r²SCAN+rVV10 relaxation, perturbation theory with a field and Allen–Feldman sums in our DFT code (102 atoms): 425 s on 16 vCPUs (AMD EPYC)."]}